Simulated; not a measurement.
{"formula": "CaPtAl11", "space_group": "C2/m", "property": "relaxed structure and formation energy", "method": {"name": "r²SCAN", "program": "dft", "known_error": "On alloys and other crystals with few anions or none in our tests, it missed measured formation enthalpies by 0.05 eV per atom and volumes by 1.5% on average. Its competing phases and elements may have used any of our builds. Put on one zero, their energies agreed within 0.13 meV per atom in nine of ten, but about one magnetic run in fifty ended in another state."}, "notes": ["A learned potential took the relaxation's first steps, and DFT finished it. No distortion of lower symmetry was looked for, except any that an order of spins or orbitals brings, so the crystal may be unstable against one.", "The values with spin–orbit coupling rest on a further run, with no atom moved. All the others leave it out.", "The hull is built from a list of measured and predicted phases of these elements, in the same method. Most of those were relaxed by a learned potential and then loosely by DFT, which in a few left the potential's cell as it was.", "In our tests the cohesive energies of 22 transition metals missed by 0.4 eV per atom on average, and a compound carries its elements' errors in proportion.", "The states at the Fermi level are averaged over about 0.1 eV.", "A label such as Al1 counts that element's sites, in the structure's order.", "The formation energy is relative to fcc Ca, fcc Pt and fcc Al.", "Our list of phases has no other structure of this formula, so none was compared."], "structure": {"cell": {"a": 5.202, "b": 12.762, "c": 7.155, "beta": 110.27}, "sites": [["Ca", "2a", 0, 0, 0], ["Pt", "2d", 0, 0.5, 0.5], ["Al", "2c", 0, 0, 0.5], ["Al", "4e", 0.25, 0.25, 0], ["Al", "8j", 0.1095, 0.3905, 0.2253], ["Al", "8j", 0.1727, 0.1767, 0.3555]], "relaxed_in": "r²SCAN", "before_relaxation": {"source": "a calculated one from the Alexandria database", "space_group": "C2/m", "cell": {"a": 5.205, "b": 12.8, "c": 7.264, "beta": 108.55}, "sites": [["Ca", "2a", 0, 0, 0], ["Pt", "2d", 0, 0.5, 0.5], ["Al", "2c", 0, 0, 0.5], ["Al", "4e", 0.25, 0.25, 0], ["Al", "8j", 0.1106, 0.391, 0.2257], ["Al", "8j", 0.1724, 0.1765, 0.3567]]}}, "values": {"formation_energy_eV_per_atom": -0.252, "energy_above_hull_meV_per_atom": 88, "cohesive_energy_eV_per_atom": 3.89, "band_gap_eV": 0.0, "states_at_fermi_level_per_eV_per_atom": 0.37, "unenhanced_sommerfeld_coefficient_mJ_per_K2_per_mol_of_atoms": 0.87, "density_g_per_cm3": 3.97, "volume_Å3_per_atom": 17.14, "magnetic_order": "none", "formation_energy_with_spin_orbit_eV_per_atom": -0.249, "band_gap_with_spin_orbit_eV": 0.0, "states_at_fermi_level_with_spin_orbit_per_eV_per_atom": 0.37, "dimensions_of_bonding": 3, "is_polar": false, "nearest_neighbours_Å": {"Al–Al": 2.6, "Pt–Al": 2.6, "Ca–Al": 3.28}, "neighbours": {"Ca": "18 Al at 3.28 to 3.58 Å and 2 Pt at 3.62 Å", "Pt": "10 Al (2 at 2.60, 4 at 2.63 and 4 at 2.80 Å) and 2 Ca at 3.62 Å [icosahedron]", "Al1": "2 Pt at 2.60 Å, 8 Al (4 at 2.68 and 4 at 2.76 Å) and 2 Ca at 3.58 Å [icosahedron]", "Al2": "10 Al at 2.60 to 2.88 Å and 2 Ca at 3.45 Å [icosahedron]", "Al3": "1 Pt at 2.63 Å, 9 Al at 2.68 to 3.02 Å and 2 Ca at 3.31 and 3.33 Å [distorted icosahedron]", "Al4": "12 Al at 2.70 to 3.32 Å, 1 Pt at 2.80 Å and 1 Ca at 3.28 Å"}, "lowest_mixture_of_other_formulas": [{"formula": "Al", "share_of_atoms": 0.564}, {"formula": "Ca2Pt3Al9", "space_group": "Cmcm", "share_of_atoms": 0.359, "formation_energy_eV_per_atom": -0.869}, {"formula": "CaAl2", "space_group": "Fd-3m", "share_of_atoms": 0.077, "formation_energy_eV_per_atom": -0.363, "structure_is_from": "the Materials Project"}], "energy_above_that_mixture_meV_per_atom": 88}, "notes_on_the_results": {"notes": ["No moments survive from a start with parallel spins."]}, "run_times": {"relaxation_and_ground_state": ["The learned potential PET-MAD, first guess at the structure, which DFT may not use (13 atoms): 13 s on 4 vCPUs (AMD EPYC).", "r²SCAN single point, 2 runs (13 atoms): 14 s (160 k-points, light settings) and 15 s (48 k-points, spin-polarised) on 4 vCPUs (AMD EPYC).", "r²SCAN single point, 2 runs (13 atoms): 8 s (160 k-points, spin-polarised, light settings) and 11 s (450 k-points) on 16 vCPUs (AMD EPYC).", "r²SCAN relaxation, 2 runs (13 atoms): 10 s (192 k-points, 8 steps) and 16 s (450 k-points, 6 steps) on 16 vCPUs (AMD EPYC).", "r²SCAN single point with band energies (13 atoms, 240 k-points, bands at 330 k-points): 12 s on 16 vCPUs (AMD EPYC).", "r²SCAN single point with density of states (13 atoms, 96 k-points, 768-point k-mesh for the density of states): 9 s on 16 vCPUs (AMD EPYC).", "r²SCAN+SOC single point with density of states (13 atoms, 96 k-points, 768-point k-mesh for the density of states): 20 s on 16 vCPUs (AMD EPYC).", "Together these used 26 vCPU-minutes."]}}